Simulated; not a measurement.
{"formula": "Li4RhF7", "space_group": "F-43m", "property": "Bader charges", "method": {"name": "r²SCAN, with Bader's analysis of the density", "program": "our DFT code", "known_error": "In our tests on over 100 crystals, our DFT code's and VASP's mean charges of an element differed by 0.01 e in the median, and by about 0.3 e at most, in perchlorates, where our DFT code's match a calculation with all the electrons."}, "notes": ["Sites are numbered by element in the order of the structure's list, and are given only where an element's atoms differ by 0.05 e or more.", "A Bader charge is not an oxidation state: in a salt it's usually smaller, and in an alloy it also counts how the atoms share the space.", "Our own script averages the atoms' charges, and gives any maximum of the density on a bond between two like atoms of a non-metal or metalloid to those atoms.", "The remaining notes are on the crystal's structure and ground state.", "In our tests on compounds of Rh, Ir, Pd, Pt or Au with oxygen or a halogen, the gap in r²SCAN was typically 30 to 50% narrower than HSE06's, which may itself be too wide."], "values": {"mean_charges_e": {"Li": 0.91, "Rh": 1.71, "F": -0.76}, "charges_of_unlike_sites_e": {"F1": -0.89, "F2": -0.74}, "mean_basin_volumes_Å3": {"Li": 2.9, "Rh": 12.1, "F": 15.9}}, "structure": {"cell": {"a": 8.324}, "sites": [["Li", "16e", 0.3729, 0.3729, 0.3729], ["Rh", "4a", 0, 0, 0], ["F", "4c", 0.25, 0.25, 0.25], ["F", "24f", 0.2399, 0, 0]], "relaxed_in": "r²SCAN", "starting_structure": "a calculated one, made by putting other elements into a structure from the Materials Project or the Crystallography Open Database and relaxing it with the learned potential PET-OMat"}, "ground_state": {"method": "r²SCAN", "program": "our DFT code", "energy_above_hull_meV_per_atom": 36, "magnetic_order": "none"}, "notes_on_the_results": {"notes": ["The basins leave out 7% of the cell, where the density is under 0.001 electrons per bohr³."]}, "run_times": {"this_property": ["Our DFT code, r²SCAN single point with Bader charges (12 atoms, 7×7×7 k-mesh): 11 s on 4 vCPUs (Intel Xeon)."]}}